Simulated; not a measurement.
{"formula": "Ba2AgAu4Ge3", "space_group": "P-4m2", "property": "electric field gradients and quadrupole couplings", "method": {"name": "r²SCAN", "program": "dft", "known_error": "These runs use's own PAW data, which differ from the ground state's."}, "notes": ["The gradients are for atoms at rest. Vzz is the tensor's principal value of largest size. A coupling is the size of eQVzz/h, for the isotope's tabulated quadrupole moment Q (Stone, IAEA, INDC(NDS)-0833, 2021). A site's number counts its element's sites in the structure's order.", "Spin–orbit coupling is left out, which can move the gradients at and beside Au. In our tests it moved some heavy elements' by next to nothing, and Bi's in Bi₂Se₃ by over half."], "caution": "Some of these results are doubtful; see the notes after them.", "structure": {"cell": {"a": 4.678, "c": 10.547}, "sites": [["Ba", "2g", 0, 0.5, 0.2498], ["Ag", "1a", 0, 0, 0], ["Au", "1c", 0.5, 0.5, 0.5], ["Au", "1d", 0, 0, 0.5], ["Au", "2g", 0, 0.5, 0.8682], ["Ge", "1b", 0.5, 0.5, 0], ["Ge", "2g", 0, 0.5, 0.6224]], "relaxed_in": "r²SCAN", "starting_structure": "a calculated one from the Alexandria database"}, "values": {"sites": {"Ba": {"Vzz_1e21_V_per_m2": -1.97, "asymmetry": 0.36, "isotope": "137Ba", "quadrupole_coupling_size_MHz": 11.2, "highest_NQR_line_MHz": 5.74}, "Ag": {"Vzz_1e21_V_per_m2": 7.59, "asymmetry": 0.0}, "Au1": {"Vzz_1e21_V_per_m2": 4.61, "asymmetry": 0.0, "Vzz_axis": "along c", "isotope": "197Au", "quadrupole_coupling_size_MHz": 60.9, "highest_NQR_line_MHz": 30.5}, "Au2": {"Vzz_1e21_V_per_m2": 1.21, "asymmetry": 0.0, "Vzz_axis": "along c", "isotope": "197Au", "quadrupole_coupling_size_MHz": 16.0, "highest_NQR_line_MHz": 7.98}, "Au3": {"Vzz_1e21_V_per_m2": 18.7, "asymmetry": 0.04, "Vzz_axis": "at right angles to c", "isotope": "197Au", "quadrupole_coupling_size_MHz": 247, "highest_NQR_line_MHz": 124}, "Ge1": {"Vzz_1e21_V_per_m2": -3.59, "asymmetry": 0.0, "isotope": "73Ge", "quadrupole_coupling_size_MHz": 17.0, "highest_NQR_line_MHz": 2.84}, "Ge2": {"Vzz_1e21_V_per_m2": -1.04, "asymmetry": 0.2, "isotope": "73Ge", "quadrupole_coupling_size_MHz": 4.92, "highest_NQR_line_MHz": 0.817}}}, "ground_state": {"method": "r²SCAN", "program": "dft", "energy_above_hull_meV_per_atom": 23, "magnetic_order": "none"}, "notes_on_the_results": {"notes": ["At Au2, a coarser mesh of k-points changes the gradient by 7%.", "By Löwdin's projections in the DFT code, Au1's d orbitals hold 9.61 electrons, and dxy + dx²−y² − (dxz + dyz)/2 − dz² is −0.01, with z along the axis of Vzz; Au2's d orbitals hold 9.61 electrons, and dxy + dx²−y² − (dxz + dyz)/2 − dz² is +0.01, with z along the axis of Vzz; Au3's d orbitals hold 9.63 electrons, and dxy + dx²−y² − (dxz + dyz)/2 − dz² is −0.05, with z along the axis of Vzz. These counts move charge from anions to cations, so they compare only between sites with like neighbours, and to about 0.03 electron. A positive imbalance makes Vzz more positive, but uneven p orbitals, which aren't counted, often outweigh it.", "The gradient at Au1, Au2 and Au3 is less sure than the known error says. Those of linear gold(I) were 11 to 38% too small, and those of square-planar gold(III) up to 1.9 mm/s off, most of all where the measured one is near zero.", "At Ba, Ag, Ge1 and Ge2, a coarser mesh of k-points may change the gradient by up to a quarter, or by 0.04 × 10²¹ V/m² where it is small."]}, "run_times": {"this_property": ["r²SCAN single point with electric field gradients (10 atoms, 1,690 k-points): 4.4 min on 4 vCPUs (Intel Xeon).", "r²SCAN single point with electric field gradients on a coarser k-mesh as a check (10 atoms, 784 k-points): 43 s on 4 vCPUs (Intel Xeon).", "r²SCAN single point (10 atoms, 384 k-points): 43 s on 4 vCPUs (AMD EPYC).", "Together these used 23 vCPU-minutes."]}}